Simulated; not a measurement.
{"material": "amorphous Ga₀.₆Hf₀.₄O₁.₀₃N₀.₄₄ on SiGe₃", "family": "amorphous insulators on silicon, germanium and other cubic channels", "design": {"channel": "SiGe3", "host": "Ga", "guest": "Hf", "share": 0.4, "nitrogen": 0.3}, "what": "one periodic stack of amorphous Ga₀.₆Hf₀.₄O₁.₀₃N₀.₄₄ and SiGe₃(001), with two interfaces", "formula": "Ga33Hf22Ge64N29O66Si24", "method": "A stack is periodic, with two abrupt interfaces on SiGe₃(001), and has no native oxide, interlayer, hydrogen or fixed charge. The insulator has just enough extra anions to take the electrons of the faces' cut bonds. The channel is an unstrained, ordered cell of eight atoms, and not a random alloy. The insulator was melted and quenched between the faces by the learned potential PET-MAD, with every mass set to 25 u, under restraints that keep the channel whole, its back bonds free of anions, the anions apart and the film unpolarised. Then r²SCAN relaxed it for up to about eight steps at one k-point, with the channel's inner planes held, and lined up the two sides by the potentials at their atoms. The insulator's edges are medians over 6 cells of the glass alone, which PET-MAD quenched and r²SCAN relaxed. They are from PBE0 with 1/ε∞ of exact exchange, in one snapshot of PET-MAD's zero-point and 300 K vibrations. The channel's edges are HSE06's at r²SCAN's lattice, with the valence edge raised as spin–orbit coupling raises r²SCAN's. The code is our DFT code, but for the channel's lattice and spin–orbit shift and the glass's ε∞, which are VASP's.", "check_against_measurements": {"summary": "This method failed its check, against internal photoemission from one group on 12 channels and photoemission from seven groups on silicon. Between channels, a change in the insulator's conduction edge over the channel's valence edge was 0.68 eV off (root mean square), where 0.5 was allowed and predicting no change gives 0.70. A change of insulator was 0.69 eV off for electrons, against 0.64, and 0.87 for holes, against 0.92. Without silica, both were about twice as far off as predicting no change. Against internal photoemission, the conduction edges of insulators other than silica lay 0.5 eV too low on silicon, on average, and 0.5 eV too high on germanium. Barriers for holes were 0.7 eV too high on average, and Al₂O₃'s and HfO₂'s on silicon 0.9 to 2.3 eV too high. Nine of the alloy channels weren't compared, SiGe among them. The channel's gap, which the barrier for electrons subtracts, is unchecked, as are the density, the permittivity and the bonds.", "properties": {}}, "caveats": ["The potential feels no long-range field, and it sets where the ions near the interface end up, and so the interface's dipole. Melting eight pairs again in r²SCAN moved their mean barriers by up to 0.7 eV, and the standard errors leave that out.", "A stack has a gap if r²SCAN gives it over 0.3 eV at its one k-point. The others are averaged in, and the mean is unsound if they are the majority.", "By our own rule, a cell is partly crystallised if its cations' strongest Bragg peak is over half a perfect crystal's. Glassy ones have 0.15 to 0.4 of it, and some lie between.", "The hybrid's gaps of these glasses can miss those of real films by about 2 eV either way. Silica's is 9.9 eV against a measured 8.9 (Afanas'ev and Stesmans, 2000)."], "this_stack": {"electron_barrier_ev": 1.206, "hole_barrier_ev": 2.118, "r2scan_gap_at_one_k_point_ev": 0.244}, "mean_of_all_stacks": {"electron_barrier_ev": 0.94, "hole_barrier_ev": 2.383, "percent_with_a_gap": 70.0}, "partly_crystallised": false, "strongest_bragg_peak_of_the_cations": 0.18, "mean_atom_of_the_channel_faces": {"bonds_to_insulator_anions": 1.938, "bonds_to_insulator_cations": 0.25, "bonds_along_the_face": 0.0, "share_with_under_four_bonds": 0.062}, "largest_force_left_ev_angstrom": 0.095, "quench_ps": 13.8, "structure_from_learned_potential": {"lattice_angstrom": [[11.229, 0.0, 0.0], [0.0, 11.229, 0.0], [0.0, 0.0, 31.494]], "sites_fractional": [["Ge", 0.9755, 0.0096, 0.4455], ["Ge", 0.2721, 0.2974, 0.4471], ["Ge", 0.0154, 0.5272, 0.443], ["Ge", 0.2395, 0.7424, 0.4412], ["Ge", 0.5247, 0.0252, 0.4529], ["Ge", 0.7295, 0.2551, 0.4618], ["Ge", 0.4941, 0.4909, 0.437], ["Ge", 0.7622, 0.7779, 0.4442], ["Ge", 0.3744, 0.1288, 0.4069], ["Ge", 0.3733, 0.6266, 0.3959], ["Ge", 0.8554, 0.1467, 0.4034], ["Ge", 0.8684, 0.6326, 0.3993], ["Si", 0.1282, 0.3882, 0.3991], ["Si", 0.1233, 0.8924, 0.4029], ["Si", 0.6324, 0.3644, 0.4006], ["Si", 0.6243, 0.8898, 0.4011], ["Si", 0.2527, 0.0048, 0.3591], ["Si", 0.2488, 0.5021, 0.3543], ["Si", 0.752, 0.0049, 0.3574], ["Si", 0.7485, 0.497, 0.3577], ["Ge", 0.0002, 0.2535, 0.3588], ["Ge", 0.0045, 0.7573, 0.3578], ["Ge", 0.4997, 0.2481, 0.3579], ["Ge", 0.5051, 0.7583, 0.3572], ["Ge", 0.1264, 0.1236, 0.312], ["Ge", 0.3736, 0.3764, 0.312], ["Ge", 0.1264, 0.6236, 0.312], ["Ge", 0.3736, 0.8764, 0.312], ["Ge", 0.6264, 0.1236, 0.312], ["Ge", 0.8736, 0.3764, 0.312], ["Ge", 0.6264, 0.6236, 0.312], ["Ge", 0.8736, 0.8764, 0.312], ["Ge", 0.0014, 0.9986, 0.2664], ["Ge", 0.2486, 0.2514, 0.2664], ["Ge", 0.0014, 0.4986, 0.2664], ["Ge", 0.2486, 0.7514, 0.2664], ["Ge", 0.5014, 0.9986, 0.2664], ["Ge", 0.7486, 0.2514, 0.2664], ["Ge", 0.5014, 0.4986, 0.2664], ["Ge", 0.7486, 0.7514, 0.2664], ["Ge", 0.3736, 0.1236, 0.2219], ["Ge", 0.3736, 0.6236, 0.2219], ["Ge", 0.8736, 0.1236, 0.2219], ["Ge", 0.8736, 0.6236, 0.2219], ["Si", 0.1264, 0.3764, 0.2218], ["Si", 0.1264, 0.8764, 0.2218], ["Si", 0.6264, 0.3764, 0.2218], ["Si", 0.6264, 0.8764, 0.2218], ["Si", 0.2486, 0.9986, 0.1783], ["Si", 0.2486, 0.4986, 0.1783], ["Si", 0.7486, 0.9986, 0.1783], ["Si", 0.7486, 0.4986, 0.1783], ["Ge", 0.0014, 0.2514, 0.1783], ["Ge", 0.0014, 0.7514, 0.1783], ["Ge", 0.5014, 0.2514, 0.1783], ["Ge", 0.5014, 0.7514, 0.1783], ["Ge", 0.1264, 0.1236, 0.1337], ["Ge", 0.3736, 0.3764, 0.1337], ["Ge", 0.1264, 0.6236, 0.1337], ["Ge", 0.3736, 0.8764, 0.1337], ["Ge", 0.6264, 0.1236, 0.1337], ["Ge", 0.8736, 0.3764, 0.1337], ["Ge", 0.6264, 0.6236, 0.1337], ["Ge", 0.8736, 0.8764, 0.1337], ["Ge", 0.0011, 0.0012, 0.0838], ["Ge", 0.2551, 0.2439, 0.0876], ["Ge", 0.0109, 0.4923, 0.0887], ["Ge", 0.2503, 0.7516, 0.0892], ["Ge", 0.5083, 0.9978, 0.0865], ["Ge", 0.7494, 0.2456, 0.0837], ["Ge", 0.5065, 0.4983, 0.0861], ["Ge", 0.7556, 0.7409, 0.0886], ["Ge", 0.383, 0.1248, 0.0407], ["Ge", 0.3509, 0.6033, 0.0465], ["Ge", 0.8599, 0.1066, 0.0339], ["Ge", 0.8831, 0.6099, 0.0444], ["Si", 0.1315, 0.3664, 0.0437], ["Si", 0.1481, 0.8865, 0.0419], ["Si", 0.6383, 0.3824, 0.0378], ["Si", 0.63, 0.8594, 0.0447], ["Si", 0.2926, 0.9815, 0.9913], ["Si", 0.2501, 0.4416, 0.9852], ["Si", 0.7656, 0.9198, 0.9907], ["Si", 0.792, 0.4804, 0.9916], ["Ge", 0.9932, 0.2534, 0.9991], ["Ge", 0.0092, 0.7546, 0.0071], ["Ge", 0.4859, 0.2802, 0.9946], ["Ge", 0.4655, 0.7555, 0.0086], ["N", 0.029, 0.9709, 0.6964], ["Ga", 0.0281, 0.2272, 0.833], ["O", 0.748, 0.072, 0.5537], ["Hf", 0.5568, 0.2009, 0.7991], ["N", 0.8878, 0.3712, 0.9736], ["Hf", 0.3796, 0.7156, 0.7094], ["N", 0.868, 0.1211, 0.6263], ["O", 0.1759, 0.3531, 0.7374], ["O", 0.7686, 0.2377, 0.6976], ["O", 0.8769, 0.9017, 0.5734], ["O", 0.292, 0.9087, 0.6703], ["Hf", 0.4036, 0.1056, 0.911], ["N", 0.5576, 0.329, 0.6443], ["Ga", 0.8934, 0.8321, 0.513], ["N", 0.027, 0.7608, 0.5359], ["Ga", 0.162, 0.683, 0.5239], ["N", 0.8817, 0.8845, 0.4562], ["Ga", 0.4144, 0.8414, 0.5316], ["N", 0.266, 0.9335, 0.8442], ["Ga", 0.0153, 0.0723, 0.6507], ["O", 0.512, 0.7009, 0.5445], ["Ga", 0.1687, 0.374, 0.6779], ["Ga", 0.2625, 0.7564, 0.8509], ["Ga", 0.4549, 0.2316, 0.6118], ["Hf", 0.9429, 0.734, 0.5917], ["O", 0.6084, 0.7415, 0.8854], ["O", 0.471, 0.1971, 0.8555], ["Ga", 0.0994, 0.9538, 0.8312], ["Ga", 0.2326, 0.813, 0.6252], ["Ga", 0.4531, 0.461, 0.6687], ["Ga", 0.3537, 0.9682, 0.7952], ["O", 0.3643, 0.7117, 0.8951], ["N", 0.3646, 0.8346, 0.5892], ["N", 0.246, 0.5786, 0.5605], ["O", 0.7861, 0.8781, 0.658], ["O", 0.9522, 0.4719, 0.4891], ["O", 0.0905, 0.0713, 0.5913], ["Ga", 0.1354, 0.6916, 0.7758], ["O", 0.7462, 0.5702, 0.9543], ["O", 0.3661, 0.8705, 0.7476], ["N", 0.7625, 0.0898, 0.8979], ["Ga", 0.6065, 0.2119, 0.6863], ["Hf", 0.2, 0.2046, 0.605], ["O", 0.2782, 0.2385, 0.8976], ["O", 0.7056, 0.4905, 0.5417], ["O", 0.7199, 0.9109, 0.8347], ["Hf", 0.5555, 0.4778, 0.765], ["O", 0.7715, 0.6646, 0.6029], ["N", 0.6947, 0.8732, 0.946], ["O", 0.9979, 0.0531, 0.4994], ["Ga", 0.6757, 0.9498, 0.8914], ["O", 0.0322, 0.9508, 0.893], ["O", 0.0514, 0.7, 0.9542], ["O", 0.9309, 0.2705, 0.5502], ["Hf", 0.1854, 0.9296, 0.724], ["N", 0.9676, 0.063, 0.8227], ["O", 0.2872, 0.7746, 0.4952], ["N", 0.0887, 0.5079, 0.6597], ["Ga", 0.6415, 0.6325, 0.5164], ["O", 0.2572, 0.5791, 0.962], ["Hf", 0.3436, 0.3445, 0.8553], ["Hf", 0.6628, 0.7241, 0.8228], ["N", 0.4467, 0.5467, 0.7203], ["O", 0.5051, 0.0332, 0.7827], ["N", 0.0801, 0.7592, 0.6307], ["O", 0.1522, 0.3926, 0.9482], ["O", 0.2745, 0.494, 0.8821], ["O", 0.6496, 0.3565, 0.8121], ["Hf", 0.4158, 0.549, 0.9264], ["O", 0.8992, 0.8592, 0.9869], ["O", 0.5258, 0.8152, 0.6849], ["Ga", 0.7608, 0.9891, 0.6103], ["Ga", 0.1405, 0.2078, 0.9376], ["Ga", 0.6751, 0.2093, 0.9204], ["O", 0.774, 0.9417, 0.7449], ["Hf", 0.9299, 0.0987, 0.5558], ["O", 0.8035, 0.3949, 0.6129], ["N", 0.255, 0.0736, 0.9507], ["N", 0.0134, 0.5706, 0.7818], ["O", 0.5136, 0.6754, 0.9591], ["Ga", 0.4729, 0.8165, 0.9216], ["O", 0.1623, 0.3655, 0.578], ["O", 0.3251, 0.6723, 0.6506], ["O", 0.9259, 0.3746, 0.7175], ["O", 0.613, 0.8917, 0.6077], ["O", 0.4011, 0.3178, 0.7898], ["O", 0.3185, 0.3738, 0.6522], ["O", 0.741, 0.3479, 0.8989], ["Ga", 0.058, 0.6619, 0.6795], ["Hf", 0.4584, 0.9757, 0.637], ["N", 0.4946, 0.9618, 0.505], ["O", 0.981, 0.4868, 0.888], ["O", 0.7319, 0.1539, 0.787], ["Hf", 0.1313, 0.5606, 0.9138], ["N", 0.5558, 0.0552, 0.6856], ["O", 0.1856, 0.7279, 0.7186], ["O", 0.504, 0.9614, 0.8929], ["Ga", 0.594, 0.0735, 0.5344], ["O", 0.3838, 0.4099, 0.4701], ["Ga", 0.8145, 0.0101, 0.7987], ["O", 0.7356, 0.4996, 0.7503], ["N", 0.6113, 0.1487, 0.4773], ["N", 0.007, 0.2257, 0.8941], ["Ga", 0.0111, 0.7982, 0.9082], ["O", 0.9376, 0.3237, 0.7971], ["O", 0.8651, 0.7371, 0.8917], ["O", 0.8309, 0.7137, 0.7988], ["O", 0.5522, 0.5769, 0.8149], ["N", 0.9082, 0.7068, 0.7038], ["N", 0.3928, 0.874, 0.9752], ["O", 0.1393, 0.6242, 0.4636], ["O", 0.0986, 0.8597, 0.7793], ["N", 0.5311, 0.1916, 0.9471], ["Ga", 0.8641, 0.621, 0.7503], ["Hf", 0.5875, 0.9292, 0.7346], ["Hf", 0.7859, 0.3167, 0.756], ["Ga", 0.8903, 0.8754, 0.7049], ["O", 0.2782, 0.6726, 0.8012], ["Hf", 0.4067, 0.6382, 0.592], ["Hf", 0.6335, 0.4611, 0.6015], ["O", 0.1841, 0.2817, 0.8206], ["O", 0.4979, 0.4375, 0.8844], ["O", 0.5313, 0.0971, 0.59], ["O", 0.2536, 0.0814, 0.7593], ["Hf", 0.9284, 0.6179, 0.8448], ["N", 0.5509, 0.591, 0.6346], ["O", 0.7579, 0.5642, 0.8531], ["O", 0.9786, 0.5496, 0.5772], ["Ga", 0.6515, 0.446, 0.8616], ["Hf", 0.893, 0.293, 0.6543], ["Ga", 0.2575, 0.2435, 0.7694], ["Hf", 0.3068, 0.4011, 0.5381], ["O", 0.588, 0.7789, 0.7695], ["O", 0.574, 0.5934, 0.4658], ["Hf", 0.6641, 0.7498, 0.6405], ["O", 0.2088, 0.2962, 0.4973], ["O", 0.354, 0.2508, 0.5664], ["N", 0.7562, 0.7379, 0.5], ["Hf", 0.8812, 0.4352, 0.5451], ["N", 0.0982, 0.6989, 0.868], ["O", 0.3395, 0.1223, 0.635], ["O", 0.5873, 0.2965, 0.7404], ["Ga", 0.922, 0.0772, 0.8863], ["Ga", 0.9063, 0.3552, 0.9142], ["N", 0.3943, 0.4056, 0.9731], ["Ga", 0.7293, 0.7147, 0.9272], ["O", 0.4666, 0.4636, 0.5684], ["Ga", 0.1286, 0.5182, 0.602], ["Ga", 0.0356, 0.4166, 0.7601], ["N", 0.0793, 0.2402, 0.6542]]}, "structure_after_r2scan": {"lattice_angstrom": [[11.229, 0.0, 0.0], [0.0, 11.229, 0.0], [0.0, 0.0, 31.494]], "sites_fractional": [["Ge", 0.971, 0.0058, 0.4466], ["Ge", 0.2699, 0.2944, 0.447], ["Ge", 0.0118, 0.5218, 0.4441], ["Ge", 0.2357, 0.7371, 0.4421], ["Ge", 0.521, 0.0194, 0.4537], ["Ge", 0.724, 0.2517, 0.4656], ["Ge", 0.4935, 0.485, 0.4379], ["Ge", 0.7589, 0.7735, 0.445], ["Ge", 0.373, 0.1269, 0.4072], ["Ge", 0.3732, 0.6244, 0.3966], ["Ge", 0.8522, 0.1482, 0.4032], ["Ge", 0.8665, 0.6283, 0.4001], ["Si", 0.126, 0.3853, 0.3995], ["Si", 0.1216, 0.8888, 0.4029], ["Si", 0.6328, 0.3605, 0.4002], ["Si", 0.6223, 0.8868, 0.4017], ["Si", 0.251, 0.0031, 0.3591], ["Si", 0.2472, 0.5009, 0.355], ["Si", 0.7507, 0.0037, 0.3583], ["Si", 0.7469, 0.4951, 0.3576], ["Ge", 0.9992, 0.2514, 0.3584], ["Ge", 0.0015, 0.7543, 0.3584], ["Ge", 0.4992, 0.2467, 0.3581], ["Ge", 0.5043, 0.7568, 0.3572], ["Ge", 0.1264, 0.1236, 0.312], ["Ge", 0.3736, 0.3764, 0.312], ["Ge", 0.1264, 0.6236, 0.312], ["Ge", 0.3736, 0.8764, 0.312], ["Ge", 0.6264, 0.1236, 0.312], ["Ge", 0.8736, 0.3764, 0.312], ["Ge", 0.6264, 0.6236, 0.312], ["Ge", 0.8736, 0.8764, 0.312], ["Ge", 0.0014, 0.9986, 0.2664], ["Ge", 0.2486, 0.2514, 0.2664], ["Ge", 0.0014, 0.4986, 0.2664], ["Ge", 0.2486, 0.7514, 0.2664], ["Ge", 0.5014, 0.9986, 0.2664], ["Ge", 0.7486, 0.2514, 0.2664], ["Ge", 0.5014, 0.4986, 0.2664], ["Ge", 0.7486, 0.7514, 0.2664], ["Ge", 0.3736, 0.1236, 0.2219], ["Ge", 0.3736, 0.6236, 0.2219], ["Ge", 0.8736, 0.1236, 0.2219], ["Ge", 0.8736, 0.6236, 0.2219], ["Si", 0.1264, 0.3764, 0.2218], ["Si", 0.1264, 0.8764, 0.2218], ["Si", 0.6264, 0.3764, 0.2218], ["Si", 0.6264, 0.8764, 0.2218], ["Si", 0.2486, 0.9986, 0.1783], ["Si", 0.2486, 0.4986, 0.1783], ["Si", 0.7486, 0.9986, 0.1783], ["Si", 0.7486, 0.4986, 0.1783], ["Ge", 0.0014, 0.2514, 0.1783], ["Ge", 0.0014, 0.7514, 0.1783], ["Ge", 0.5014, 0.2514, 0.1783], ["Ge", 0.5014, 0.7514, 0.1783], ["Ge", 0.1264, 0.1236, 0.1337], ["Ge", 0.3736, 0.3764, 0.1337], ["Ge", 0.1264, 0.6236, 0.1337], ["Ge", 0.3736, 0.8764, 0.1337], ["Ge", 0.6264, 0.1236, 0.1337], ["Ge", 0.8736, 0.3764, 0.1337], ["Ge", 0.6264, 0.6236, 0.1337], ["Ge", 0.8736, 0.8764, 0.1337], ["Ge", 0.9984, 0.0004, 0.084], ["Ge", 0.2541, 0.2433, 0.0884], ["Ge", 0.0077, 0.4947, 0.0892], ["Ge", 0.2443, 0.753, 0.0895], ["Ge", 0.5068, 0.9988, 0.0871], ["Ge", 0.7491, 0.2446, 0.0836], ["Ge", 0.5088, 0.4912, 0.0868], ["Ge", 0.7536, 0.7412, 0.0889], ["Ge", 0.378, 0.1205, 0.0412], ["Ge", 0.3649, 0.6162, 0.0499], ["Ge", 0.855, 0.1032, 0.0339], ["Ge", 0.8768, 0.6084, 0.0441], ["Si", 0.1297, 0.3676, 0.0458], ["Si", 0.1413, 0.8844, 0.0411], ["Si", 0.6344, 0.3771, 0.0371], ["Si", 0.6275, 0.8609, 0.0455], ["Si", 0.284, 0.98, 0.9925], ["Si", 0.2406, 0.4296, 0.9858], ["Si", 0.7612, 0.9173, 0.991], ["Si", 0.7831, 0.4783, 0.9929], ["Ge", 0.9844, 0.2561, 0.0003], ["Ge", 0.0018, 0.7526, 0.008], ["Ge", 0.4803, 0.2731, 0.9958], ["Ge", 0.4647, 0.7613, 0.007], ["N", 0.0199, 0.9621, 0.698], ["Ga", 0.0182, 0.2197, 0.8342], ["O", 0.7402, 0.0682, 0.5557], ["Hf", 0.5478, 0.1921, 0.7999], ["N", 0.8809, 0.3711, 0.9747], ["Hf", 0.3704, 0.7068, 0.7095], ["N", 0.86, 0.115, 0.6278], ["O", 0.1661, 0.3446, 0.7391], ["O", 0.7588, 0.2318, 0.6983], ["O", 0.8727, 0.8985, 0.5744], ["O", 0.2834, 0.897, 0.6718], ["Hf", 0.395, 0.0987, 0.9116], ["N", 0.5481, 0.3184, 0.645], ["Ga", 0.8888, 0.8314, 0.5138], ["N", 0.0224, 0.7575, 0.5357], ["Ga", 0.1562, 0.6757, 0.5247], ["N", 0.8792, 0.8796, 0.4559], ["Ga", 0.4087, 0.8344, 0.5323], ["N", 0.2551, 0.923, 0.8448], ["Ga", 0.0061, 0.0656, 0.6527], ["O", 0.505, 0.6935, 0.5444], ["Ga", 0.1584, 0.3656, 0.6796], ["Ga", 0.2487, 0.7473, 0.8517], ["Ga", 0.4466, 0.22, 0.6126], ["Hf", 0.9386, 0.7289, 0.5914], ["O", 0.5948, 0.7333, 0.8864], ["O", 0.4629, 0.1919, 0.8569], ["Ga", 0.0891, 0.9457, 0.8317], ["Ga", 0.2252, 0.803, 0.626], ["Ga", 0.4443, 0.4502, 0.6694], ["Ga", 0.3442, 0.9582, 0.7961], ["O", 0.3483, 0.7035, 0.897], ["N", 0.3575, 0.8264, 0.59], ["N", 0.2387, 0.5705, 0.5613], ["O", 0.7765, 0.8742, 0.66], ["O", 0.9479, 0.4698, 0.4907], ["O", 0.0824, 0.0656, 0.5921], ["Ga", 0.1258, 0.6815, 0.7762], ["O", 0.7346, 0.5655, 0.9556], ["O", 0.3587, 0.8605, 0.7487], ["N", 0.7527, 0.0842, 0.8995], ["Ga", 0.5971, 0.2021, 0.6873], ["Hf", 0.1927, 0.196, 0.607], ["O", 0.2704, 0.2309, 0.8972], ["O", 0.6992, 0.4866, 0.5429], ["O", 0.7115, 0.902, 0.8366], ["Hf", 0.5455, 0.4678, 0.7655], ["O", 0.7679, 0.6646, 0.6029], ["N", 0.6882, 0.867, 0.9472], ["O", 0.9888, 0.0473, 0.5006], ["Ga", 0.6675, 0.9436, 0.8929], ["O", 0.0215, 0.9427, 0.8939], ["O", 0.0423, 0.6941, 0.9556], ["O", 0.9248, 0.2665, 0.5517], ["Hf", 0.1755, 0.9187, 0.725], ["N", 0.9572, 0.0556, 0.8241], ["O", 0.2819, 0.7681, 0.496], ["N", 0.076, 0.4973, 0.6603], ["Ga", 0.6387, 0.6294, 0.5176], ["O", 0.2444, 0.5684, 0.9656], ["Hf", 0.3358, 0.3384, 0.8557], ["Hf", 0.6542, 0.7167, 0.8239], ["N", 0.4394, 0.5387, 0.7206], ["O", 0.4961, 0.0237, 0.7845], ["N", 0.0724, 0.7501, 0.6317], ["O", 0.1451, 0.3785, 0.9493], ["O", 0.2644, 0.4856, 0.8846], ["O", 0.6414, 0.3454, 0.8136], ["Hf", 0.4052, 0.5422, 0.9279], ["O", 0.8959, 0.8607, 0.9873], ["O", 0.5178, 0.8052, 0.6861], ["Ga", 0.7543, 0.9824, 0.6116], ["Ga", 0.1354, 0.2018, 0.9355], ["Ga", 0.6628, 0.2058, 0.9192], ["O", 0.7632, 0.931, 0.7466], ["Hf", 0.9229, 0.0944, 0.5574], ["O", 0.7957, 0.389, 0.6139], ["N", 0.2446, 0.072, 0.9518], ["N", 0.0032, 0.5623, 0.783], ["O", 0.502, 0.6714, 0.9595], ["Ga", 0.4597, 0.81, 0.92], ["O", 0.1569, 0.357, 0.5798], ["O", 0.3176, 0.6626, 0.6506], ["O", 0.9173, 0.3663, 0.7191], ["O", 0.6066, 0.8824, 0.6089], ["O", 0.391, 0.31, 0.7908], ["O", 0.3087, 0.3622, 0.6548], ["O", 0.73, 0.345, 0.9], ["Ga", 0.0454, 0.6522, 0.6799], ["Hf", 0.4505, 0.9642, 0.6376], ["N", 0.4878, 0.9554, 0.5056], ["O", 0.9732, 0.4786, 0.8891], ["O", 0.7225, 0.1443, 0.7879], ["Hf", 0.1208, 0.5541, 0.9154], ["N", 0.5452, 0.0455, 0.6876], ["O", 0.1757, 0.7177, 0.7193], ["O", 0.4957, 0.9555, 0.893], ["Ga", 0.5877, 0.0633, 0.5358], ["O", 0.3831, 0.4026, 0.4699], ["Ga", 0.8044, 0.0012, 0.7996], ["O", 0.7261, 0.4903, 0.7516], ["N", 0.6095, 0.1401, 0.4782], ["N", 0.996, 0.2179, 0.8959], ["Ga", 0.9995, 0.7908, 0.9095], ["O", 0.9273, 0.3151, 0.7986], ["O", 0.8544, 0.7297, 0.8927], ["O", 0.8211, 0.7054, 0.7998], ["O", 0.5478, 0.5616, 0.8174], ["N", 0.896, 0.6983, 0.7044], ["N", 0.3858, 0.875, 0.9746], ["O", 0.1343, 0.6207, 0.4637], ["O", 0.0876, 0.8493, 0.7805], ["N", 0.5209, 0.1848, 0.9477], ["Ga", 0.8542, 0.6116, 0.7512], ["Hf", 0.5758, 0.9187, 0.7358], ["Hf", 0.7767, 0.3076, 0.7572], ["Ga", 0.8804, 0.8676, 0.7062], ["O", 0.2672, 0.6609, 0.8027], ["Hf", 0.4009, 0.6307, 0.5922], ["Hf", 0.6234, 0.4502, 0.6017], ["O", 0.1741, 0.2731, 0.822], ["O", 0.4873, 0.4302, 0.8868], ["O", 0.5225, 0.0855, 0.5911], ["O", 0.2427, 0.0713, 0.761], ["Hf", 0.9186, 0.6097, 0.8457], ["N", 0.5458, 0.5821, 0.6349], ["O", 0.7504, 0.5577, 0.8555], ["O", 0.9736, 0.5446, 0.5778], ["Ga", 0.6379, 0.4436, 0.861], ["Hf", 0.8849, 0.2881, 0.6557], ["Ga", 0.247, 0.2339, 0.7707], ["Hf", 0.2993, 0.392, 0.5393], ["O", 0.5773, 0.7669, 0.7712], ["O", 0.5762, 0.5847, 0.4667], ["Hf", 0.6601, 0.7412, 0.6417], ["O", 0.2042, 0.2916, 0.4969], ["O", 0.3461, 0.2413, 0.5673], ["N", 0.7502, 0.7381, 0.5011], ["Hf", 0.8744, 0.4307, 0.5464], ["N", 0.0872, 0.6902, 0.8697], ["O", 0.3316, 0.1104, 0.6359], ["O", 0.5774, 0.2884, 0.7416], ["Ga", 0.9116, 0.0686, 0.8868], ["Ga", 0.8942, 0.3491, 0.9148], ["N", 0.386, 0.3993, 0.9761], ["Ga", 0.7177, 0.7083, 0.9277], ["O", 0.4579, 0.455, 0.569], ["Ga", 0.1215, 0.5098, 0.603], ["Ga", 0.0261, 0.4079, 0.7618], ["N", 0.0713, 0.2311, 0.6562]]}, "definitions": "The barrier for holes is the channel's valence edge less the insulator's, and that for electrons is the insulator's conduction edge less the channel's. By our own rule, the glass's valence edge passes over one filled level for every 20 anions, which in oxides usually puts it 0.2 to 0.7 eV under the highest, and with nitrogen can put it further. Its conduction edge passes over up to as many empty levels that are spread over fewer than ten atoms.", "run_times": ["r²SCAN and HSE06 on the channel's crystal in our DFT code (8 atoms): 227 s on 16 vCPUs (AMD EPYC).", "melt, quench and vibrations of the glass with PET-MAD, 6 runs (119 atoms): 1,330 to 1,937 s each on 4 vCPUs (AMD EPYC, Intel Xeon).", "r²SCAN relaxation of the glass in our DFT code, 6 runs (119 atoms): 323 to 1,341 s each on 16 vCPUs (Intel Xeon).", "levels of the glass in our DFT code, once with HSE06 and twice with dielectric-dependent PBE0, 6 runs (119 atoms): 588 to 1,391 s each on 16 vCPUs (AMD EPYC, Intel Xeon).", "melt and quench of the insulator on the channel with PET-MAD, 10 runs (238 atoms): 553 to 1,222 s each on 16 vCPUs (AMD EPYC, Intel Xeon).", "r²SCAN relaxation of the stack in our DFT code, 10 runs (238 atoms): 267 to 1,088 s each on 16 vCPUs (AMD EPYC, Intel Xeon)."]}